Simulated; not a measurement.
{"formula": "SrCu2F6", "space_group": "C2/m", "property": "magnetic ordering temperature, exchange couplings and magnons", "method": {"name": "r²SCAN+U (U = 3 eV on Cu) fit to collinear orders' energies, with a classical Monte Carlo", "program": "The DFT code and UppASD 6.0.2", "known_error": "Our tests had too few crystals with such spins to give its error."}, "notes": ["The couplings are from the energies of collinear orders, with the relaxed crystal held. 20 runs were made, in cells of up to 36 atoms. The k-meshes have 24 to 36 points.", "The Curie–Weiss temperature is much rougher than an ordering temperature, and can have the wrong sign where couplings compete.", "With the same couplings, quantum spins S would have mean-field and Curie–Weiss temperatures (S + 1)/S times as large as these classical ones.", "With a U the couplings and magnons may still be too strong. Classical spins order too low, which can hide that in the temperature.", "The remaining notes are on the crystal's structure and ground state.", "In our tests on five chlorides and bromides, the gap in r²SCAN with a U was up to 1.5 eV too narrow. We have tested no fluoride, whose gap may be several eV too narrow.", "r²SCAN+U can choose the wrong magnetic order, or give one to a crystal that really has none.", "With a U, an order of the d orbitals can distort a crystal far more than it really does."], "caution": "Some of these results are doubtful; see the notes after them.", "structure": {"cell": {"a": 5.592, "b": 8.789, "c": 5.224, "beta": 94.15}, "sites": [["Sr", "2a", 0, 0, 0], ["Cu", "4h", 0, 0.3313, 0.5], ["F", "4i", 0.368, 0, 0.2914], ["F", "8j", 0.1632, 0.1852, 0.7168]], "relaxed_in": "r²SCAN+U (U = 3 eV on Cu)", "starting_structure": "a calculated one from the Alexandria database"}, "values": {"neel_temperature_K": null}, "ground_state": {"method": "r²SCAN+U", "program": "dft", "energy_above_hull_meV_per_atom": 32, "magnetic_order": "antiferromagnetic"}, "notes_on_the_results": {"notes": ["Without a U, this fit gave KCuF₃ five times its measured temperature, so with spins on Cu none of the figures below is given as a value.", "They are fitted to E = −Σ J e·e over pairs of unit vectors, so a positive J favours parallel spins. There are 7 couplings, out to 5.9 Å, which take in those of longer bonds. Of the couplings, 4 are too small to tell from none, and taken as none. The fit misses the energies by 0.02 meV per spin, where those energies span 2.1 meV per spin. So large a misfit could hide weak couplings that matter, so the results are rough. The spins are Cu 1.0 μB, by the orders' net moments.", "The chief couplings in meV, each with the first atom's number of such neighbours and how their spins lie: Cu–Cu −1.83 (1 at 2.96 Å, opposed), +0.11 (2 at 3.14 Å, parallel), −0.03 (1 at 5.82 Å, opposed).", "All of one atom's couplings add up to: Cu +2.09 meV. In such a sum each counts as positive where it favours this order. In the model, parallel spins lie 1.9 meV per spin above this order, with the structure held.", "In the model this order is stable against every small turn, so no spiral, canting or other order lies lower.", "In a classical Monte Carlo (UppASD) it orders at 0.90 K, against 8.1 K in mean field. In one direction its order has next to no stiffness, since its layers or chains are hardly coupled or since couplings cancel, and a lone layer or chain of such spins never quite orders. So the Monte Carlo's figure is only an estimate: the temperature at which the order spreads across the finite sample that was simulated, or across one of its layers. Whether and where the real crystal orders would depend on its anisotropy and on quantum fluctuations, which are left out. The Curie–Weiss temperature is −6.3 K for these classical spins.", "Magnons, by UppASD's linear spin-wave theory without anisotropy: their band is 2.8 meV wide, and long waves travel at 1.0 km/s in the fastest direction. The long waves' speed in the slowest direction couldn't be settled.", "The remaining notes are on the crystal's structure and ground state.", "The crystal's relaxation began in space group P-31m with 9 atoms in the primitive cell, and didn't keep that symmetry."]}, "run_times": {"this_property": ["r²SCAN+U single point, 4 runs (18 atoms, 36 k-points, spin-polarised): 17 to 29 s each on 4 vCPUs (AMD EPYC), summing to 86 s.", "r²SCAN+U single point, 16 runs (36 atoms, spin-polarised): from 8 s to 25 s (both of those: 24 k-points) on 16 vCPUs (AMD EPYC), summing to 4.5 min.", "UppASD, classical Heisenberg Monte Carlo temperature scan with the model's ground state and spin waves (4 spins and 8 couplings per cell, supercells of some thousands of spins): 39 s on 16 vCPUs (AMD EPYC).", "Together these used 88 vCPU-minutes."]}}